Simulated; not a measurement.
{"formula": "V2C", "space_group": "Pnma", "property": "electric field gradients and quadrupole couplings", "method": {"name": "r²SCAN", "program": "dft", "known_error": "In our tests on 74 crystals, 83 quadrupole couplings of various elements lay typically 10% from the measured ones, and within 25% four times in five, though small ones can be far off."}, "notes": ["The gradients are for atoms at rest. Vzz is the tensor's principal value of largest size. A coupling is the size of eQVzz/h, for the isotope's tabulated quadrupole moment Q (Stone, IAEA, INDC(NDS)-0833, 2021). A site's number counts its element's sites in the structure's order."], "caution": "Some of these results are doubtful; see the notes after them.", "structure": {"cell": {"a": 10.042, "b": 2.852, "c": 4.513}, "sites": [["V", "4c", 0.0465, 0.25, 0.2481], ["V", "4c", 0.2013, 0.25, 0.7294], ["C", "4c", 0.3738, 0.25, 0.4892]], "relaxed_in": "r²SCAN", "starting_structure": "a calculated one from the Alexandria database"}, "values": {"sites": {"V1": {"Vzz_1e21_V_per_m2": -1.44, "asymmetry": 0.03, "Vzz_axis": "at 51° to its shortest bond (to C)", "isotope": "51V", "quadrupole_coupling_size_MHz": 1.81, "highest_NQR_line_MHz": 0.389}, "V2": {"Vzz_1e21_V_per_m2": -4.95, "asymmetry": 0.25, "Vzz_axis": "towards a neighbouring C", "isotope": "51V", "quadrupole_coupling_size_MHz": 6.22, "highest_NQR_line_MHz": 1.32}, "C": {"Vzz_1e21_V_per_m2": -0.32, "asymmetry": 0.69}}}, "ground_state": {"method": "r²SCAN", "program": "dft", "energy_above_hull_meV_per_atom": 0, "magnetic_order": "none"}, "notes_on_the_results": {"notes": ["By Löwdin's projections, V1's d orbitals hold 3.85 electrons, and dxy + dx²−y² − (dxz + dyz)/2 − dz² is −0.04, with z along the axis of Vzz; V2's d orbitals hold 3.89 electrons, and dxy + dx²−y² − (dxz + dyz)/2 − dz² is −0.03, with z along the axis of Vzz. These counts move charge from anions to cations, so they compare only between sites with like neighbours, and to about 0.03 electron. A positive imbalance makes Vzz more positive, but uneven p orbitals, which aren't counted, often outweigh it.", "At C, a coarser mesh of k-points may change the gradient by up to a quarter, or by 0.04 × 10²¹ V/m² where it is small."]}, "run_times": {"this_property": ["r²SCAN single point with electric field gradients (12 atoms, 1,500 k-points): 17 s on 16 vCPUs (AMD EPYC).", "r²SCAN single point with electric field gradients (12 atoms, 672 k-points): 24 s on 4 vCPUs (AMD EPYC).", "r²SCAN single point (12 atoms, 672 k-points): 35 s on 4 vCPUs (AMD EPYC).", "Together these used 8.5 vCPU-minutes."]}}